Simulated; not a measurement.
{"formula": "Sr3Al2TaO9", "space_group": "P-3m1", "property": "relaxed structure and formation energy", "method": {"name": "r²SCAN", "program": "dft", "known_error": "On oxides and halides in our tests, it missed measured formation enthalpies by 0.07 eV per atom and volumes by 1% on average. Its competing phases and elements may have used any of our builds. Put on one zero, their energies agreed within 0.13 meV per atom in nine of ten, but about one magnetic run in fifty ended in another state."}, "notes": ["A learned potential took the relaxation's first steps, and DFT finished it. No distortion of lower symmetry was looked for, except any that an order of spins or orbitals brings, so the crystal may be unstable against one.", "The values with spin–orbit coupling rest on a further run, with no atom moved and the spins started along c. All the others leave it out.", "The hull is built from a list of measured and predicted phases of these elements, in the same method. Most of those were relaxed by a learned potential and then loosely by DFT, which in a few left the potential's cell as it was.", "In our tests the cohesive energies of 22 transition metals missed by 0.4 eV per atom on average, and a compound carries its elements' errors in proportion.", "The states at the Fermi level are averaged over about 0.1 eV.", "A label such as Sr1 counts that element's sites, in the structure's order.", "The formation energy is relative to fcc Sr (ferromagnetic in r²SCAN, unlike the real metal; the moments lower that metal by about 8 meV per Sr atom), fcc Al, bcc Ta and O₂ molecules.", "Our list of phases has no other structure of this formula, so none was compared.", "r²SCAN can give a metal moments that are too large, or that the real one lacks, and can choose the wrong order."], "caution": "Some of these results are doubtful; see the notes after them.", "values": {"formation_energy_eV_per_atom": -3.196, "energy_above_hull_meV_per_atom": 37, "cohesive_energy_eV_per_atom": 6.27, "band_gap_eV": 0.0, "states_at_fermi_level_per_eV_per_atom": 0.22, "unenhanced_sommerfeld_coefficient_mJ_per_K2_per_mol_of_atoms": 0.51, "density_g_per_cm3": 6.15, "volume_Å3_per_atom": 11.55, "magnetic_order": "antiferromagnetic", "kind_of_order_is_decided_in_this_method": false, "net_moment_μB_per_formula_unit": 0.0, "formation_energy_with_spin_orbit_eV_per_atom": -3.196, "band_gap_with_spin_orbit_eV": 0.0, "states_at_fermi_level_with_spin_orbit_per_eV_per_atom": 0.22, "dimensions_of_bonding": 3, "is_polar": false, "nearest_neighbours_Å": {"Al–O": 1.91, "Ta–O": 1.97, "Sr–O": 2.68}, "neighbours": {"Sr1": "12 O at 2.73 Å [SrO₁₂ cuboctahedron]", "Sr2": "12 O (3 at 2.68, 6 at 2.73 and 3 at 2.80 Å) [SrO₁₂ cuboctahedron]", "Al": "6 O at 1.91 Å [AlO₆ octahedron]", "Ta": "6 O at 1.97 Å [TaO₆ octahedron]", "O1": "2 Al at 1.91 Å (180° apart) and 4 Sr (2 at 2.68 and 2 at 2.73 Å)", "O2": "1 Al at 1.91 Å, 1 Ta at 1.97 Å (Al–O–Ta 179°) and 4 Sr (3 at 2.73 and 1 at 2.80 Å)"}, "shortest_distances_of_other_pairs_Å": {"Sr–Al": 3.26, "Sr–Ta": 3.36, "Sr–Sr": 3.82, "Al–Al": 3.83, "Al–Ta": 3.89}, "lowest_mixture_of_other_formulas": [{"formula": "Sr2AlTaO6", "space_group": "Fm-3m", "share_of_atoms": 0.667, "formation_energy_eV_per_atom": -3.372, "structure_is_from": "the Materials Project"}, {"formula": "SrAl2O4", "space_group": "P2_1", "share_of_atoms": 0.233, "formation_energy_eV_per_atom": -3.323, "structure_is_from": "the Materials Project"}, {"formula": "SrO2", "space_group": "C2/c", "share_of_atoms": 0.1, "formation_energy_eV_per_atom": -2.097, "structure_is_from": "OQMD"}], "energy_above_that_mixture_meV_per_atom": 37}, "structure": {"cell": {"a": 5.453, "c": 6.727}, "sites": [["Sr", "1a", 0, 0, 0], ["Sr", "2d", "1/3", "2/3", 0.3227], ["Al", "2d", "1/3", "2/3", 0.8384], ["Ta", "1b", 0, 0, 0.5], ["O", "3e", 0.5, 0, 0], ["O", "6i", 0.1699, 0.8301, 0.6708]], "relaxed_in": "r²SCAN", "before_relaxation": {"source": "a calculated one from the Alexandria database", "space_group": "P-3m1", "cell": {"a": 5.508, "c": 6.786}, "sites": [["Sr", "1a", 0, 0, 0], ["Sr", "2d", "1/3", "2/3", 0.3209], ["Al", "2d", "1/3", "2/3", 0.84], ["Ta", "1b", 0, 0, 0.5], ["O", "3e", 0.5, 0, 0], ["O", "6i", 0.17, 0.83, 0.6708]]}}, "notes_on_the_results": {"notes": ["Through its 12 O, Sr1 shares faces with 6 Sr, 6 Al and 2 Ta, and corners with 12 Sr. Through its 12 O, Sr2 shares faces with 6 Sr, 5 Al and 3 Ta, and corners with 12 Sr. Through its 6 O, Al shares faces with 8 Sr, and corners with 3 Al (Al–O–Al 180°) and 3 Ta. Through its 6 O, Ta shares faces with 8 Sr, and corners with 6 Al.", "The SrO₂ in the mixture lies 9 meV per atom below a measured form, which is in space group I4/mmm (COD 1010114).", "The magnetic order is undecided, since the lowest states are too close to rank with confidence.", "Its Fermi level lies about 0.3 eV below a gap of about 4.1 eV, with 2 holes between them for every 30 atoms. The crystal's carriers and moments are those of holes in its anions' p bands. A functional without exact exchange spreads such holes too far, and so can a hybrid on the same symmetric structure. A real crystal would probably trap them, on single anions or in bonds between two, and not be a magnetic metal."]}, "run_times": {"relaxation_and_ground_state": ["The learned potential PET-MAD, first guess at the structure, which DFT may not use (15 atoms): 11 s on 4 vCPUs (AMD EPYC).", "r²SCAN single point, 3 runs (15 atoms): from 7 s (144 k-points, light settings) to 13 s (144 k-points, spin-polarised, light settings) on 4 vCPUs (AMD EPYC), summing to 31 s.", "r²SCAN single point, 7 runs (spin-polarised): from 11 s to 33 s (both of those: 30 atoms, 72 k-points, light settings) on 16 vCPUs (AMD EPYC), summing to 2.3 min.", "r²SCAN relaxation (15 atoms, 288 k-points, spin-polarised, 5 steps): 10 s on 16 vCPUs (AMD EPYC).", "r²SCAN single point with band energies (30 atoms, 243 k-points, bands at 69 k-points, spin-polarised): 47 s on 16 vCPUs (AMD EPYC).", "r²SCAN single point with density of states (30 atoms, 81 k-points, 648-point k-mesh for the density of states, spin-polarised): 29 s on 16 vCPUs (AMD EPYC).", "r²SCAN+SOC single point with density of states (30 atoms, 81 k-points, 648-point k-mesh for the density of states): 75 s on 16 vCPUs (AMD EPYC).", "Together these used 82 vCPU-minutes."]}}